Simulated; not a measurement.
{"formula": "BiScS2", "space_group": "P1", "property": "phonon spectrum", "method": {"name": "harmonic phonons by finite displacements in r²SCAN+rVV10", "program": "Our DFT code for the forces and phonopy 4.13 for the interpolation, with our own scripts for the force constants and sums", "known_error": "In our tests of r²SCAN, 11 of 136 crystals with a measured structure had an imaginary mode, and in 7 crystals whose lowest mode was at 20i to 73i cm⁻¹, VASP's lay within 9 cm⁻¹ of it."}, "notes": ["The force constants are from frozen waves at 8 distinct wavevectors, on a superlattice that is at least 7 Å across. One further wave was calculated apart, and the interpolation doesn't use it.", "The LO–TO splitting is from Born charges and ε∞ found by perturbation theory in our DFT code with r²SCAN.", "The optical frequencies at Γ are without the shift of the longitudinal modes.", "The dispersion's lines are in the reciprocal axes of the conventional cell, and run from Γ up to the wave that doubles the primitive cell. A point with * is interpolated, which is least sure for the lowest branches, and can make a real mode imaginary. At ζ = 0 the longitudinal modes have their shift for that direction. On a superlattice under 10 Å across, a low mode with * can be off by half or more, as one was in our test of HfVGe. Here the interpolation may well make the lowest modes too soft.", "A negative frequency is an imaginary one.", "Wavevectors q are in the reciprocal axes of the conventional cell.", "The vibrations are calculated without spin–orbit coupling, which can shift them with such heavy atoms.", "The remaining notes are on the crystal's structure and ground state.", "Without spin–orbit coupling, the gap in r²SCAN+rVV10 of a compound of Pb, Bi or Po can be far wider than the real one, as it is in PbTe and Bi₂Te₃.", "With spin–orbit coupling a gap in r²SCAN+rVV10 is usually too narrow, so it needn't be nearer the real one than the gap without."], "caution": "Some of these results are doubtful; see the notes after them.", "structure": {"cell": {"a": 3.888, "b": 6.368, "c": 8.165, "alpha": 93.1, "beta": 96.23, "gamma": 90.58}, "sites": [["Bi", "1a", 0, 0, 0], ["Bi", "1a", 0.4846, 0.6393, 0.0018], ["Sc", "1a", 0.1082, 0.4348, 0.4988], ["Sc", "1a", 0.6086, 0.9429, 0.505], ["S", "1a", 0.0673, 0.082, 0.3263], ["S", "1a", 0.1505, 0.7876, 0.6719], ["S", "1a", 0.5751, 0.594, 0.3259], ["S", "1a", 0.6464, 0.2917, 0.6642]], "relaxed_in": "r²SCAN+rVV10", "starting_structure": "a calculated one from the Alexandria database"}, "values": {"has_imaginary_modes": null, "highest_frequency_cm-1": 383, "optical_frequencies_at_gamma_cm-1": [36, 41, 68, 111, 121, 127, 130, 136, 201, 204, 208, 220, 233, 239, 246, 260, 276, 291, 310, 327, 338], "highest_longitudinal_frequency_at_gamma_cm-1": 383, "frequencies_at_zone_boundary_cm-1": {"q = (0, 0, 1/2)": [15, 20, 31, 41, 69, 73, 111, 117, 128, 137, 142, 202, 204, 210, 221, 229, 239, 246, 260, 270, 298, 322, 329, 383], "q = (0, 1/2, 1/2)": [20, 25, 55, 67, 89, 93, 112, 114, 128, 137, 154, 165, 205, 207, 230, 241, 242, 245, 270, 287, 305, 314, 331, 340], "q = (0, 1/2, 0)": [23, 25, 33, 58, 89, 95, 112, 120, 134, 136, 154, 166, 205, 206, 231, 237, 242, 242, 265, 286, 315, 319, 329, 347], "q = (1/2, 0, 1/2)": [26, 31, 54, 61, 106, 122, 126, 130, 156, 162, 185, 199, 213, 221, 229, 240, 242, 245, 274, 284, 287, 305, 312, 320], "q = (1/2, 0, 0)": [27, 31, 53, 63, 108, 121, 123, 130, 156, 165, 184, 198, 219, 229, 234, 238, 243, 246, 269, 283, 288, 305, 310, 321], "q = (1/2, 1/2, 1/2)": [27, 31, 55, 60, 111, 117, 118, 123, 128, 132, 196, 201, 209, 218, 228, 236, 245, 254, 262, 271, 289, 308, 316, 329], "q = (1/2, 1/2, 0)": [29, 31, 54, 71, 113, 117, 122, 124, 126, 132, 193, 203, 211, 217, 228, 235, 249, 253, 257, 267, 294, 301, 328, 344]}, "dispersion_cm-1": {"(ζ, 0, 0)": {"ζ = 0": [0, 0, 0, 36, 41, 68, 111, 122, 127, 130, 136, 201, 204, 209, 220, 237, 245, 259, 276, 290, 300, 310, 327, 339], "ζ = 1/8*": [-3, 15, 28, 50, 69, 75, 114, 118, 129, 134, 147, 202, 203, 211, 221, 242, 247, 256, 277, 284, 301, 308, 323, 334], "ζ = 1/4*": [-8, 26, 41, 61, 91, 112, 118, 121, 131, 142, 180, 202, 205, 214, 223, 244, 248, 253, 272, 276, 299, 311, 316, 325], "ζ = 3/8*": [13, 34, 49, 62, 109, 116, 122, 130, 134, 174, 185, 201, 212, 221, 227, 241, 246, 251, 268, 274, 296, 308, 312, 321], "ζ = 1/2": [27, 31, 53, 63, 108, 121, 123, 130, 156, 165, 184, 198, 219, 229, 234, 238, 243, 246, 269, 283, 288, 305, 310, 321]}, "(0, ζ, 0)": {"ζ = 0": [0, 0, 0, 38, 41, 68, 111, 121, 127, 130, 136, 201, 204, 208, 220, 236, 242, 260, 272, 287, 300, 326, 333, 347], "ζ = 1/8*": [9, 13, 20, 44, 51, 69, 111, 122, 125, 131, 136, 202, 205, 208, 220, 236, 242, 257, 267, 292, 301, 326, 333, 346], "ζ = 1/4*": [17, 20, 27, 56, 62, 88, 111, 118, 124, 133, 136, 202, 204, 207, 220, 236, 241, 251, 263, 294, 305, 325, 332, 346], "ζ = 3/8*": [23, 23, 31, 58, 76, 106, 112, 114, 131, 135, 138, 186, 204, 207, 227, 236, 242, 246, 263, 290, 311, 322, 330, 346], "ζ = 1/2": [23, 25, 33, 58, 89, 95, 112, 120, 134, 136, 154, 166, 205, 206, 231, 237, 242, 242, 265, 286, 315, 319, 329, 347]}, "(0, 0, ζ)": {"ζ = 0": [0, 0, 0, 36, 41, 68, 111, 123, 128, 135, 157, 201, 204, 209, 222, 233, 240, 246, 260, 281, 295, 320, 328, 381], "ζ = 1/8*": [-5, 9, 25, 34, 41, 68, 111, 123, 128, 136, 155, 201, 204, 209, 222, 233, 240, 246, 260, 279, 295, 321, 328, 381], "ζ = 1/4*": [5, 15, 32, 41, 48, 69, 111, 121, 128, 136, 151, 201, 203, 209, 222, 231, 239, 246, 260, 275, 297, 322, 328, 382], "ζ = 3/8*": [12, 19, 31, 41, 65, 70, 111, 118, 128, 137, 145, 202, 203, 210, 221, 230, 239, 246, 260, 271, 297, 322, 329, 383], "ζ = 1/2": [15, 20, 31, 41, 69, 73, 111, 117, 128, 137, 142, 202, 204, 210, 221, 229, 239, 246, 260, 270, 298, 322, 329, 383]}}, "density_of_states": {"bin_width_cm-1": 20, "percent_of_modes": [3, 6, 5, 4, 1, 9, 12, 3, 2, 4, 9, 7, 10, 6, 4, 6, 6, 1, 0, 0], "percent_imaginary": 0.5}, "mean_frequency_cm-1": null, "zero_point_energy_meV_per_atom": null, "vibrational_entropy_J_per_K_mol_atoms": null, "isochoric_heat_capacity_J_per_K_mol_atoms": null}, "ground_state": {"method": "r²SCAN+rVV10", "program": "our DFT code", "energy_above_hull_meV_per_atom": 54, "magnetic_order": "none"}, "notes_on_the_results": {"notes": ["It isn't settled whether any mode is imaginary. Although no mode is imaginary at the wavevectors that were calculated, the interpolation makes 0.5% of the modes between them imaginary, down to 12i cm⁻¹. Calculated directly at q = (1/4, −1/4, 1/4), where it gave 12i, the lowest mode is 12 cm⁻¹. At its other dips, calculated directly, the lowest mode is 14 cm⁻¹ at q = (1/4, 1/8, 0). The interpolation dips at q = (0, 0, 1/8) too, where there is no direct result.", "The zone's boundary is listed only where a wave doubles the cell. The softest mode there has 57% of its kinetic energy on Bi, 25% on S and 18% on Sc, and moves the atoms mostly along a.", "The sums over the modes don't count as values, since they need every mode to be real, which is in doubt. With every imaginary mode, which is 0.5% of all, taken as a real one of the same size, the sums over the zone give a mean frequency of 184 cm⁻¹, a zero-point energy of 34.3 meV per atom, and at 298 K an entropy of 34.6 and a heat capacity of 23.0 J/(K·mol of atoms)."]}, "run_times": {"this_property": ["Our DFT code, r²SCAN+rVV10 single point, 276 runs: from 8 s (8 atoms, 256 k-points) to 13 min (64 atoms, 45 k-points) on 16 vCPUs, summing to 5.4 h.", "Our DFT code, r²SCAN DFPT permittivity and Born charges with their ground state (8 atoms, 108 k-points, 450-point k-mesh for the density and further k-points of its own for the field's response): 8.5 min on 16 vCPUs (Intel Xeon).", "phonopy, phonon spectrum and thermal properties from given force constants (8 atoms): 3 s on 4 vCPUs (AMD EPYC).", "phonopy, phonon density of states from given force constants (8 atoms): 3 s on 4 vCPUs (AMD EPYC).", "phonopy, phonon dispersion from given force constants (8 atoms): 1 s on 4 vCPUs (AMD EPYC).", "Together these used 89 vCPU-hours."]}}